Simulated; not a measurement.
{"series": "A molecule breaks one of a surface atom's bonds (the etchant: Cl₂; the proton's relay: none; the surface: Si(100)-(2×1), with one Cl on each dimer atom; the site: 1; the bond: to *SiCl (a dimer bond); the atom's end groups: Cl; the atom's bonds to the solid: 3)", "what_changes": "the reacting element", "about": "These values are gathered from the members' own records, and the series may have further members that aren't given here. A pair of members is compared in the methods that have both. The methods disagree on it if two put it in opposite orders, each by more than any stated margin, and it's otherwise too close to tell if one is within that margin. Signs are counted likewise. A percentage is null where the mean size is within the margin. Agreement between methods doesn't show that they're right.", "quantities": [{"quantity": "the adsorption energy, in eV", "methods_and_checks": ["Plane-wave PAW DFT on slabs in VASP 6.6.1, with no zero-point terms. A learned potential proposed the structures, r²SCAN+rVV10 converged them, and any other method is a single point on those. Where 17 saddles from the same search were set against experiments, mostly for small molecules on silicon and metals, r²SCAN+rVV10's energy from the gas was off by 0.38 eV on average (70% of their mean size), and too low in 16. Against seven measured activation energies of eliminations from silanes, halodisilanes and germanes in the gas, r²SCAN+rVV10 with zero-point terms was off by 0.18 eV on average (8%), and missed our mark on the changes between like reactions (0.28 eV off, or about 100% of their mean size). On those molecules ωB97M-V (7%) and CCSD(T) (5%) met our marks. The highest step of one atom's removal didn't predict the measured activation energies of eight whole etches of Si and SiO₂, and missed our mark. Three of those, all by halogens or their atoms, had a stage for which no path to a stable product was found, and the other five were off by 0.8 eV on average (about 80%). These checks, and any counts of repeated searches, are from calculations in our DFT code, another code. The quickest 26 of 28 steps that were searched afresh in both codes had the same sort of outcome, though in one a search found only a part of the path. Their r²SCAN+rVV10 barriers and other energies differed by a mean 0.018 eV (under 2%), and by at most 0.05 eV but for two reaction energies (0.13 and 0.28 eV), whose searches probably found different products. The other 2 weren't compared. RPBE has no dispersion term, so can put a state that dispersion binds, as it does a large adsorbed molecule, far too high. The methods' agreement is therefore also counted without it."], "members": [{"member": "C", "note": "Its own record lists a doubt. A search for the etchant's first reaction there has a record of its own.", "r²SCAN+rVV10": -0.19, "HSE06-D3(BJ)": -0.19, "rev-vdW-DF2": -0.18, "RPBE": 0.12}, {"member": "Sn", "note": "Its own record lists a doubt. One of its states has no gap, and so no true spin state.", "r²SCAN+rVV10": -0.25, "HSE06-D3(BJ)": -0.23, "rev-vdW-DF2": -0.25, "RPBE": 0.13}], "agreement": {"margin": 0.03, "all methods but RPBE": {"on_each_member's_sign": {"agree": 2, "disagree": 0}, "on_each_pair's_order": {"agree": 1, "disagree": 0}}, "all methods": {"on_each_member's_sign": {"agree": 0, "disagree": 2}, "on_each_pair's_order": {"agree": 0, "disagree": 0, "too_close_to_tell": 1}}, "HSE06-D3(BJ) against r²SCAN+rVV10": {"on_each_member's_sign": {"agree": 2, "disagree": 0}, "on_each_pair's_order": {"agree": 1, "disagree": 0}, "mean_difference": 0.01, "mean_absolute_difference_as_percent_of_the_mean_size": 4.5, "mean_absolute_difference_in_changes_between_members_as_percent_of_their_mean_size": 33.3}, "rev-vdW-DF2 against r²SCAN+rVV10": {"on_each_member's_sign": {"agree": 2, "disagree": 0}, "on_each_pair's_order": {"agree": 1, "disagree": 0}, "mean_difference": 0.005, "mean_absolute_difference_as_percent_of_the_mean_size": 2.3, "mean_absolute_difference_in_changes_between_members_as_percent_of_their_mean_size": 16.7}, "RPBE against r²SCAN+rVV10": {"on_each_member's_sign": {"agree": 0, "disagree": 2}, "on_each_pair's_order": {"agree": 0, "disagree": 0, "too_close_to_tell": 1}, "mean_difference": 0.345, "mean_absolute_difference_as_percent_of_the_mean_size": 156.8, "mean_absolute_difference_in_changes_between_members_as_percent_of_their_mean_size": 116.7}}}, {"quantity": "the reaction energy, in eV", "methods_and_checks": ["Plane-wave PAW DFT on slabs in VASP 6.6.1, with no zero-point terms. A learned potential proposed the structures, r²SCAN+rVV10 converged them, and any other method is a single point on those. Where 17 saddles from the same search were set against experiments, mostly for small molecules on silicon and metals, r²SCAN+rVV10's energy from the gas was off by 0.38 eV on average (70% of their mean size), and too low in 16. Against seven measured activation energies of eliminations from silanes, halodisilanes and germanes in the gas, r²SCAN+rVV10 with zero-point terms was off by 0.18 eV on average (8%), and missed our mark on the changes between like reactions (0.28 eV off, or about 100% of their mean size). On those molecules ωB97M-V (7%) and CCSD(T) (5%) met our marks. The highest step of one atom's removal didn't predict the measured activation energies of eight whole etches of Si and SiO₂, and missed our mark. Three of those, all by halogens or their atoms, had a stage for which no path to a stable product was found, and the other five were off by 0.8 eV on average (about 80%). These checks, and any counts of repeated searches, are from calculations in our DFT code, another code. The quickest 26 of 28 steps that were searched afresh in both codes had the same sort of outcome, though in one a search found only a part of the path. Their r²SCAN+rVV10 barriers and other energies differed by a mean 0.018 eV (under 2%), and by at most 0.05 eV but for two reaction energies (0.13 and 0.28 eV), whose searches probably found different products. The other 2 weren't compared. RPBE has no dispersion term, so can put a state that dispersion binds, as it does a large adsorbed molecule, far too high. The methods' agreement is therefore also counted without it."], "members": [{"member": "C", "note": "Its own record lists a doubt. A search for the etchant's first reaction there has a record of its own.", "r²SCAN+rVV10": -1.28, "HSE06-D3(BJ)": -1.26, "rev-vdW-DF2": -1.22, "RPBE": 0.2}, {"member": "Sn", "note": "Its own record lists a doubt. One of its states has no gap, and so no true spin state. It's to the lowest product found. In the lowest product one of the etchant's atoms bridges two others.", "r²SCAN+rVV10": -2.03, "HSE06-D3(BJ)": -1.88, "rev-vdW-DF2": -1.89, "RPBE": -0.46}], "agreement": {"margin": 0.03, "all methods but RPBE": {"on_each_member's_sign": {"agree": 2, "disagree": 0}, "on_each_pair's_order": {"agree": 1, "disagree": 0}}, "all methods": {"on_each_member's_sign": {"agree": 1, "disagree": 1}, "on_each_pair's_order": {"agree": 1, "disagree": 0}}, "HSE06-D3(BJ) against r²SCAN+rVV10": {"on_each_member's_sign": {"agree": 2, "disagree": 0}, "on_each_pair's_order": {"agree": 1, "disagree": 0}, "mean_difference": 0.085, "mean_absolute_difference_as_percent_of_the_mean_size": 5.1, "mean_absolute_difference_in_changes_between_members_as_percent_of_their_mean_size": 17.3}, "rev-vdW-DF2 against r²SCAN+rVV10": {"on_each_member's_sign": {"agree": 2, "disagree": 0}, "on_each_pair's_order": {"agree": 1, "disagree": 0}, "mean_difference": 0.1, "mean_absolute_difference_as_percent_of_the_mean_size": 6.0, "mean_absolute_difference_in_changes_between_members_as_percent_of_their_mean_size": 10.7}, "RPBE against r²SCAN+rVV10": {"on_each_member's_sign": {"agree": 1, "disagree": 1}, "on_each_pair's_order": {"agree": 1, "disagree": 0}, "mean_difference": 1.52, "mean_absolute_difference_as_percent_of_the_mean_size": 92.1, "mean_absolute_difference_in_changes_between_members_as_percent_of_their_mean_size": 12.0}}}]}